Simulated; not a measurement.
{"formula": "PaSi2", "space_group": "P6/mmm", "property": "optical response and colour of a metal", "method": {"name": "r²SCAN", "program": "dft", "known_error": "In our tests on 21 metals, its reflectance near 633 nm missed the measured one by 4 percentage points in the median, but by 19 to 28 in copper, TiN and AuAl₂, and in an earlier test by 38 in VN."}, "notes": ["The spectrum is that of independent particles, without local fields or spin–orbit coupling. The free electrons' damping isn't calculated, but taken as 0.1 eV. The transitions between bands are smeared by 0.1 eV, and their lifetimes, which would smooth peaks and dips, are left out.", "A reflectance is a flat surface's at normal incidence, and the colour is that of its mirror reflection in daylight. They and ε are means over polarisations. The film is free-standing and has that mean ε, and the sunlight is AM1.5G. The sphere is far smaller than the wavelength, and a value for a range is a mean over photon energy. The dip is the lowest clear local minimum from 390 to 750 nm, and its place is only rough.", "Correlation, which makes the electrons of a narrow f band heavier, is left out, so the real plasma energies are probably lower. r²SCAN misplaces the f levels of Pa, so the transitions from or to them are unreliable.", "The lowest plasmon is taken as the first energy at which ε₁ rises through zero with an ε₂ under 2, or under 5 if that zero is sharp. The strongest peak of energy loss can lie far higher. Over 8 eV ε₁ often grazes zero, so the plasmon can be many eV wide, and another zero could have counted. Its energy hasn't been tested against measurement.", "The remaining notes are on the crystal's structure and ground state.", "Few compounds of Pa have been made, so a missing competing phase is likelier than usual.", "DFT can miss strong correlation in the 5f bands of protactinium, so the real states at the Fermi level may be quite different."], "values": {"unscreened_plasma_energy_of_free_electrons_eV": 4.78, "least_unscreened_plasma_energy_over_polarisations_eV": 3.65, "polarisation_of_plasmon_and_onset": "across c", "lowest_plasmon_eV": 16.68, "interband_onset_eV": null, "reflectance_percent": {"450 nm": 43, "550 nm": 44, "633 nm": 53, "650 nm": 55}, "permittivity_at_633_nm": {"ε1": -2.4, "ε2": 14}, "dip_in_reflectance": {"wavelength_nm": 560, "reflectance_percent": 43}, "interband_ε2": {"0.5 eV": 74, "0.75 eV": 64, "1 eV": 46, "1.25 eV": 33, "1.5 eV": 21, "2 eV": 13, "3 eV": 18, "5 eV": 13}, "plasmonic_quality_−ε1/ε2_at_633_nm": 0.17, "colour_CIELAB": {"L*": 74, "a*": 2, "b*": 1, "C*": 3}, "sunlight_absorbed_by_an_opaque_piece_percent": 40, "daylight_through_a_10_nm_film_percent": 30, "width_of_hyperbolic_range_eV": 0.0, "absorption_of_a_small_sphere_in_water_um2_per_um3": {"400 to 700 nm": 14, "700 to 1350 nm": 4.4}, "mean_interband_ε2_from_800_to_2500_nm": 46}, "structure": {"cell": {"a": 4.035, "c": 3.925}, "sites": [["Pa", "1a", 0, 0, 0], ["Si", "2d", "1/3", "2/3", 0.5]], "relaxed_in": "r²SCAN", "starting_structure": "a calculated one, made by putting other elements into a structure from the Materials Project or the Crystallography Open Database and relaxing it with the learned potential PET-OMat"}, "ground_state": {"method": "r²SCAN", "program": "dft", "energy_above_hull_meV_per_atom": 0, "magnetic_order": "none"}, "notes_on_the_results": {"notes": ["The free electrons' plasma energy is 4.78 eV (5.3 across c and 3.6 along c). The plasmon is given for light polarised across c, where the crystal conducts best. That polarisation's ε₁ first rises through zero at 2.12 eV, but with an ε₂ of 12 that is too damped to count as a plasmon. The lowest zero that is sharp, or has little loss, is the plasmon at 16.68 eV.", "Up to 8 eV, the mean ε₂ of the transitions between bands has a local peak of 18 at 3.2 eV. For light polarised across c, the ε₂ of the transitions between bands is already over 1 at 0.3 eV, the lowest energy that is looked at, so no onset is given. A clear window, in which it stays under 1 just above the plasmon, is looked for only where the plasmon lies under 5 eV.", "At 633 nm, by axis, ε is −5.1 + 13i across c and 3.0 + 16i along c. Depending on the polarisation, it reflects 56% across c and 47% along c, a contrast of 9 points.", "Between 0.5 and 5 eV, a small sphere of it in water absorbs with its most prominent peak at 2.08 eV, where its cross-section for each volume is 16 μm² per μm³ and ε is −1.6 + 12i for the polarisation that absorbs most. By 5 eV that cross-section has risen further, to 41. The sphere's plasmon needs ε₁ near −3.5 and a small ε₂.", "From 0.83 eV to 2.12 eV, ε₁ is negative for one polarisation and positive for another, and that is the widest of several such stretches. But to count as hyperbolic it has to be larger in size than ε₂ in both, and no such range is 0.05 eV wide. Within that stretch it comes nearest at 1.44 eV, where ε is −26 + 25i across c and 6.4 + 23i along c."]}, "run_times": {"this_property": ["r²SCAN single point with independent-particle optics (3 atoms, 11×11×11 k-mesh, 41 bands, k·p interpolation between the k-points): 47 s on 4 vCPUs (Intel Xeon)."]}}